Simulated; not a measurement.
{"material": "amorphous Be₀.₉Ba₀.₁O₀.₈₆N₀.₁ on monolayer MoSe₂", "family": "amorphous insulators on monolayer channels", "design": {"channel": "MoSe2", "host": "Be", "guest": "Ba", "share": 0.1, "nitrogen": 0.1}, "what": "one cell of amorphous Be₀.₉Ba₀.₁O₀.₈₆N₀.₁", "formula": "Ba7Be66N6O64", "method": "Quenched from the melt with the learned potential PET-MAD, which also gave the vibrations, and relaxed with its cell in r²SCAN (our DFT code). The gap with vibrations is from one snapshot, so its difference from the gap at rest is noisy. A gap is at Γ. It passes over one filled level for every 20 anions, and up to as many empty ones that are spread over fewer than ten atoms. The optical permittivity is from r²SCAN in VASP.", "check_against_measurements": {"summary": "This method failed its check, against 20 barriers for holes by photoemission on MoS₂ and WS₂ of one or more layers. A change of insulator was 1.31 eV off (root mean square), where 0.5 was allowed and predicting no change gives 1.28. The values were 1.0 eV off, and the worst, one each of TiO₂ and ZnO, 2.5 eV. Three changes of channel on silica were 0.95 eV off, against 0.57. Six conduction edges by internal photoemission were from 0.4 eV too low to 1.4 eV too high. These figures are from before hydrogen was tethered to the anions in the melt. The channel's gap, which the barrier for electrons subtracts, is unchecked, as are the density, the permittivity and the bonds.", "properties": {}}, "caveats": ["By our own rule, a cell is partly crystallised if its cations' strongest Bragg peak is over half a perfect crystal's. Glassy ones have 0.15 to 0.4 of it, and some lie between.", "The hybrid's gaps of these glasses can miss those of real films by about 2 eV either way. Silica's is 9.9 eV against a measured 8.9 (Afanas'ev and Stesmans, 2000)."], "quench_ps": 14.4, "partly_crystallised": false, "density_g_cm3": 2.987, "optical_permittivity_zz": 2.816, "gap_ev": {"r2scan": 4.36, "hse06": 5.401, "dielectric_dependent_pbe0": 7.075, "dielectric_dependent_pbe0_with_vibrations": 6.673}, "cations": {"Ba": {"anions_around": 7.0, "median_bond_angstrom": 2.796}, "Be": {"anions_around": 3.364, "median_bond_angstrom": 1.591}}, "largest_force_left_ev_angstrom": 0.032, "structure_from_learned_potential": {"lattice_angstrom": [[11.425, 0.0, 0.0], [0.0, 11.425, 0.0], [0.0, 0.0, 11.425]], "sites_fractional": [["N", 0.4985, 0.5175, 0.48], ["Be", 0.3649, 0.0984, 0.2625], ["O", 0.6941, 0.6377, 0.9622], ["O", 0.8391, 0.689, 0.5799], ["O", 0.7634, 0.865, 0.9831], ["Be", 0.3303, 0.8006, 0.3035], ["O", 0.5173, 0.6149, 0.0955], ["Be", 0.4139, 0.6801, 0.1624], ["O", 0.0212, 0.8949, 0.3344], ["O", 0.2068, 0.7561, 0.3415], ["O", 0.0507, 0.6838, 0.9325], ["Be", 0.8681, 0.6824, 0.1935], ["O", 0.1202, 0.5546, 0.3383], ["Be", 0.2434, 0.7834, 0.8086], ["O", 0.5196, 0.4682, 0.9102], ["O", 0.6894, 0.294, 0.2594], ["Be", 0.4519, 0.8143, 0.9275], ["O", 0.8029, 0.8585, 0.4209], ["Be", 0.4447, 0.2131, 0.8852], ["O", 0.5775, 0.841, 0.2613], ["O", 0.1447, 0.4736, 0.919], ["Be", 0.171, 0.2496, 0.2048], ["Be", 0.769, 0.7437, 0.9185], ["O", 0.1413, 0.9147, 0.1267], ["O", 0.0377, 0.611, 0.6874], ["Be", 0.0032, 0.8934, 0.1941], ["Be", 0.1723, 0.019, 0.2126], ["Be", 0.0848, 0.952, 0.815], ["Ba", 0.7113, 0.0591, 0.2469], ["Be", 0.6298, 0.5455, 0.4386], ["N", 0.3159, 0.2297, 0.236], ["Be", 0.6647, 0.1196, 0.8908], ["Be", 0.2828, 0.9425, 0.4228], ["Be", 0.5532, 0.3787, 0.4843], ["O", 0.0622, 0.0372, 0.7015], ["N", 0.362, 0.8096, 0.1661], ["O", 0.9546, 0.5107, 0.4907], ["Be", 0.8393, 0.4568, 0.5269], ["Ba", 0.201, 0.4637, 0.6638], ["O", 0.6338, 0.9934, 0.8355], ["O", 0.2617, 0.6509, 0.8283], ["Be", 0.1133, 0.8297, 0.4208], ["Be", 0.964, 0.6245, 0.57], ["Be", 0.5632, 0.3235, 0.2874], ["Be", 0.3621, 0.5249, 0.44], ["Be", 0.7914, 0.7167, 0.4515], ["Be", 0.4117, 0.4946, 0.1578], ["O", 0.9364, 0.5864, 0.1171], ["O", 0.3806, 0.3295, 0.8241], ["N", 0.7122, 0.4267, 0.4638], ["O", 0.0282, 0.3257, 0.7405], ["Be", 0.916, 0.8175, 0.366], ["Be", 0.5524, 0.5989, 0.9474], ["Be", 0.3926, 0.6197, 0.8153], ["Be", 0.3948, 0.2955, 0.1354], ["Be", 0.0928, 0.7261, 0.652], ["Be", 0.4123, 0.3845, 0.9562], ["O", 0.5478, 0.1141, 0.6436], ["Be", 0.9674, 0.5558, 0.3586], ["O", 0.9974, 0.9059, 0.9274], ["O", 0.2834, 0.613, 0.5082], ["Be", 0.0, 0.2937, 0.047], ["Be", 0.7739, 0.3531, 0.3481], ["Ba", 0.6678, 0.3492, 0.0413], ["O", 0.9113, 0.1824, 0.6036], ["O", 0.5814, 0.2069, 0.8327], ["O", 0.9768, 0.1667, 0.9945], ["Be", 0.6043, 0.0656, 0.5331], ["O", 0.4783, 0.0247, 0.2515], ["O", 0.0932, 0.126, 0.196], ["O", 0.4885, 0.3879, 0.1965], ["Be", 0.4814, 0.4209, 0.7832], ["Be", 0.1306, 0.9315, 0.639], ["Be", 0.2044, 0.6297, 0.2461], ["Be", 0.889, 0.8899, 0.0394], ["Ba", 0.0794, 0.1248, 0.4401], ["O", 0.8578, 0.7474, 0.8113], ["O", 0.0729, 0.7281, 0.5128], ["Be", 0.9932, 0.7791, 0.8553], ["Be", 0.7327, 0.9362, 0.5089], ["O", 0.3992, 0.0863, 0.8363], ["Be", 0.1723, 0.4283, 0.3531], ["O", 0.4967, 0.2874, 0.3995], ["Be", 0.6429, 0.9186, 0.9581], ["Be", 0.1579, 0.6049, 0.9044], ["Be", 0.5221, 0.0688, 0.7724], ["Be", 0.9401, 0.0959, 0.703], ["O", 0.2932, 0.4067, 0.4074], ["O", 0.7613, 0.8995, 0.6517], ["O", 0.1288, 0.3203, 0.0858], ["O", 0.4266, 0.5369, 0.7143], ["Be", 0.0288, 0.6802, 0.0746], ["Be", 0.4936, 0.4837, 0.6132], ["Ba", 0.1774, 0.2259, 0.8612], ["Be", 0.8615, 0.1207, 0.9335], ["O", 0.256, 0.0203, 0.3164], ["O", 0.1592, 0.6801, 0.1269], ["O", 0.7424, 0.1341, 0.9945], ["Be", 0.3685, 0.3081, 0.3466], ["Be", 0.657, 0.7387, 0.2916], ["Be", 0.6967, 0.3903, 0.6055], ["O", 0.8235, 0.3945, 0.6521], ["Ba", 0.4855, 0.7442, 0.5694], ["O", 0.6655, 0.6736, 0.4141], ["Be", 0.2261, 0.7977, 0.1343], ["O", 0.8967, 0.3716, 0.0576], ["O", 0.9431, 0.7897, 0.126], ["Be", 0.4839, 0.8899, 0.1592], ["Be", 0.5659, 0.2374, 0.6974], ["O", 0.4865, 0.6952, 0.8737], ["O", 0.7296, 0.6852, 0.1913], ["O", 0.0979, 0.3198, 0.321], ["O", 0.5875, 0.9434, 0.4774], ["O", 0.9024, 0.6825, 0.3398], ["Be", 0.9927, 0.0983, 0.1109], ["O", 0.1857, 0.0041, 0.9071], ["Be", 0.1758, 0.6535, 0.4393], ["O", 0.8781, 0.2505, 0.391], ["O", 0.1819, 0.9312, 0.5131], ["Be", 0.7533, 0.981, 0.7589], ["Be", 0.9138, 0.4642, 0.1514], ["O", 0.3443, 0.587, 0.2387], ["O", 0.7338, 0.0888, 0.491], ["O", 0.3907, 0.8655, 0.4071], ["Be", 0.6511, 0.6562, 0.0921], ["Be", 0.828, 0.1806, 0.4976], ["Be", 0.1969, 0.4257, 0.0314], ["N", 0.1265, 0.8312, 0.7403], ["O", 0.3296, 0.4368, 0.0578], ["O", 0.5274, 0.8892, 0.0172], ["Be", 0.5117, 0.9228, 0.3557], ["Be", 0.111, 0.9394, 0.9963], ["O", 0.9162, 0.9938, 0.1358], ["O", 0.8971, 0.4412, 0.2852], ["Be", 0.3171, 0.9883, 0.8715], ["O", 0.8477, 0.0736, 0.8014], ["Be", 0.8206, 0.7772, 0.68], ["Be", 0.9249, 0.3045, 0.6667], ["Ba", 0.916, 0.5082, 0.8552], ["O", 0.3466, 0.8607, 0.8528], ["Be", 0.966, 0.3359, 0.3326], ["N", 0.5663, 0.368, 0.6518], ["O", 0.4445, 0.2544, 0.0147]]}, "structure_after_r2scan": {"lattice_angstrom": [[11.257, 0.023, 0.051], [0.023, 11.848, -0.099], [0.051, -0.099, 11.105]], "sites_fractional": [["N", 0.499, 0.5216, 0.4863], ["Be", 0.3726, 0.1109, 0.3128], ["O", 0.7014, 0.6459, 0.9571], ["O", 0.8355, 0.6933, 0.5776], ["O", 0.7642, 0.8731, 0.9802], ["Be", 0.3337, 0.7939, 0.3089], ["O", 0.5277, 0.6201, 0.0952], ["Be", 0.4152, 0.6668, 0.1612], ["O", 0.0126, 0.89, 0.3407], ["O", 0.2044, 0.7558, 0.3375], ["O", 0.0435, 0.6848, 0.9298], ["Be", 0.8645, 0.6894, 0.1926], ["O", 0.1185, 0.5553, 0.3333], ["Be", 0.2428, 0.7828, 0.808], ["O", 0.5243, 0.4643, 0.9152], ["O", 0.6902, 0.2992, 0.2556], ["Be", 0.4522, 0.8058, 0.9192], ["O", 0.7813, 0.8475, 0.4003], ["Be", 0.4477, 0.2093, 0.885], ["O", 0.575, 0.8706, 0.2627], ["O", 0.1339, 0.4762, 0.9111], ["Be", 0.1756, 0.2476, 0.2061], ["Be", 0.7708, 0.7533, 0.9163], ["O", 0.1485, 0.9127, 0.136], ["O", 0.0343, 0.6141, 0.6891], ["Be", 0.0053, 0.8948, 0.1987], ["Be", 0.1819, 0.0215, 0.2177], ["Be", 0.0844, 0.9494, 0.8199], ["Ba", 0.7044, 0.0617, 0.2323], ["Be", 0.6296, 0.5519, 0.4389], ["N", 0.3214, 0.2279, 0.2529], ["Be", 0.6698, 0.1157, 0.8812], ["Be", 0.2833, 0.9397, 0.4288], ["Be", 0.5608, 0.3904, 0.4883], ["O", 0.0553, 0.0288, 0.7054], ["N", 0.3672, 0.7951, 0.1675], ["O", 0.9559, 0.5157, 0.4907], ["Be", 0.8466, 0.4524, 0.5259], ["Ba", 0.1973, 0.4671, 0.6602], ["O", 0.6301, 0.9923, 0.8261], ["O", 0.2578, 0.6555, 0.8322], ["Be", 0.1086, 0.8301, 0.4222], ["Be", 0.9614, 0.6284, 0.5684], ["Be", 0.5643, 0.3309, 0.2898], ["Be", 0.3617, 0.5299, 0.4446], ["Be", 0.7855, 0.7094, 0.4472], ["Be", 0.3929, 0.4797, 0.1618], ["O", 0.9278, 0.5913, 0.1141], ["O", 0.3841, 0.3221, 0.8264], ["N", 0.7147, 0.4337, 0.4659], ["O", 0.0658, 0.2912, 0.6689], ["Be", 0.9072, 0.8123, 0.3606], ["Be", 0.5548, 0.5966, 0.9498], ["Be", 0.3864, 0.6141, 0.8191], ["Be", 0.4036, 0.2802, 0.1473], ["Be", 0.0921, 0.7238, 0.6532], ["Be", 0.4136, 0.3793, 0.9598], ["O", 0.5378, 0.1224, 0.6269], ["Be", 0.9661, 0.5558, 0.355], ["O", 0.0015, 0.9048, 0.932], ["O", 0.2818, 0.6196, 0.5085], ["Be", 0.0009, 0.2938, 0.0432], ["Be", 0.7742, 0.356, 0.348], ["Ba", 0.6734, 0.3461, 0.0354], ["O", 0.8961, 0.1639, 0.5989], ["O", 0.5844, 0.201, 0.8251], ["O", 0.9718, 0.1687, 0.9995], ["Be", 0.5746, 0.0648, 0.4996], ["O", 0.4887, 0.0646, 0.3712], ["O", 0.1035, 0.1255, 0.1962], ["O", 0.4825, 0.3868, 0.197], ["Be", 0.4826, 0.4153, 0.786], ["Be", 0.1205, 0.925, 0.6392], ["Be", 0.2016, 0.6257, 0.2401], ["Be", 0.8928, 0.8921, 0.0389], ["Ba", 0.101, 0.148, 0.466], ["O", 0.8599, 0.7573, 0.8072], ["O", 0.07, 0.7284, 0.5127], ["Be", 0.9985, 0.7821, 0.8506], ["Be", 0.7255, 0.9359, 0.5052], ["O", 0.3992, 0.0849, 0.8334], ["Be", 0.1701, 0.4328, 0.3523], ["O", 0.5001, 0.3026, 0.4066], ["Be", 0.6417, 0.9204, 0.9504], ["Be", 0.1507, 0.6054, 0.9037], ["Be", 0.5214, 0.0737, 0.7579], ["Be", 0.9292, 0.0819, 0.6988], ["O", 0.2909, 0.4146, 0.4128], ["O", 0.7843, 0.9089, 0.6435], ["O", 0.1333, 0.3144, 0.0773], ["O", 0.4173, 0.5245, 0.7234], ["Be", 0.0248, 0.6839, 0.0731], ["Be", 0.4941, 0.4847, 0.6201], ["Ba", 0.1785, 0.2134, 0.8469], ["Be", 0.857, 0.1176, 0.9422], ["O", 0.2646, 0.0223, 0.3254], ["O", 0.1577, 0.6801, 0.1221], ["O", 0.7331, 0.1305, 0.9996], ["Be", 0.3713, 0.3181, 0.3572], ["Be", 0.67, 0.7753, 0.3046], ["Be", 0.7046, 0.3882, 0.6088], ["O", 0.8375, 0.3819, 0.6495], ["Ba", 0.482, 0.7414, 0.5815], ["O", 0.6562, 0.676, 0.4108], ["Be", 0.2254, 0.7927, 0.1435], ["O", 0.9033, 0.3795, 0.0453], ["O", 0.9441, 0.793, 0.1279], ["Be", 0.4937, 0.8533, 0.1479], ["Be", 0.5632, 0.2386, 0.687], ["O", 0.4852, 0.687, 0.8712], ["O", 0.7284, 0.7155, 0.1905], ["O", 0.1005, 0.3238, 0.3182], ["O", 0.585, 0.9259, 0.5058], ["O", 0.8989, 0.6791, 0.3396], ["Be", 0.9969, 0.0998, 0.1155], ["O", 0.1905, 0.0005, 0.9098], ["Be", 0.174, 0.658, 0.4373], ["O", 0.8775, 0.256, 0.3928], ["O", 0.1754, 0.9288, 0.5136], ["Be", 0.7543, 0.9797, 0.7554], ["Be", 0.9151, 0.4697, 0.1447], ["O", 0.3399, 0.5803, 0.2362], ["O", 0.7259, 0.0775, 0.4649], ["O", 0.3887, 0.8595, 0.4145], ["Be", 0.6573, 0.666, 0.0918], ["Be", 0.8206, 0.1664, 0.4836], ["Be", 0.1913, 0.4214, 0.0198], ["N", 0.1217, 0.8285, 0.7426], ["O", 0.3231, 0.4398, 0.049], ["O", 0.5287, 0.8782, 0.0111], ["Be", 0.5094, 0.9273, 0.3825], ["Be", 0.1164, 0.9379, 0.0033], ["O", 0.923, 0.995, 0.1368], ["O", 0.8994, 0.4406, 0.2808], ["Be", 0.3228, 0.9842, 0.868], ["O", 0.8404, 0.0743, 0.8071], ["Be", 0.8269, 0.7864, 0.6742], ["Be", 0.9356, 0.2864, 0.6433], ["Ba", 0.8994, 0.5258, 0.8542], ["O", 0.3515, 0.859, 0.8422], ["Be", 0.9662, 0.336, 0.3286], ["N", 0.5712, 0.3713, 0.6565], ["O", 0.4471, 0.2507, 0.0195]]}, "run_times": ["r²SCAN and HSE06 on the channel in our DFT code, 2 runs (3 to 12 atoms): 10 to 58 s each on 16 vCPUs (AMD EPYC).", "melt, quench and vibrations of the glass with PET-MAD, 6 runs (143 atoms): 3,518 to 4,256 s each on 4 vCPUs (AMD EPYC).", "r²SCAN relaxation of the glass in our DFT code, 6 runs (143 atoms): 93 to 557 s each on 16 vCPUs (AMD EPYC, Intel Xeon).", "levels of the glass in our DFT code, once with HSE06 and twice with dielectric-dependent PBE0, 6 runs (143 atoms): 152 to 284 s each on 16 vCPUs (AMD EPYC, Intel Xeon).", "melt and quench of the film with PET-MAD, 16 runs (184 atoms): 2,862 to 7,077 s each on 4 vCPUs (AMD EPYC).", "relaxation of the sheet on the film with PET-MAD and D3, 16 runs (220 atoms): 398 to 995 s each on 4 vCPUs (AMD EPYC, Intel Xeon).", "r²SCAN+rVV10 relaxation of the stack in our DFT code, 16 runs (220 atoms): 69 to 180 s each on 16 vCPUs (AMD EPYC, Intel Xeon)."]}